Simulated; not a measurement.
{"formula": "KMoO3F", "space_group": "P2_1/m", "property": "spin–orbit splittings at the band edges", "method": {"name": "r²SCAN with spin–orbit coupling", "program": "dft", "known_error": "In our tests on 11 semiconductors with no atom heavier than tellurium, r²SCAN's split-off energies were typically 5% under the measured ones (in Carrier and Wei, arXiv:cond-mat/0403409), while its gaps are usually too narrow, and its spin splittings have had only one test against measurement (Sakano et al., arXiv:1205.3005)."}, "notes": ["The bands, and so the gap, were made self-consistent with spin–orbit coupling, with no atom moved.", "The crystal has an inversion, which with time reversal keeps every level twofold, so no band's spins are split.", "Coordinates of k are in the reciprocal axes of the conventional cell.", "The remaining notes are on the crystal's structure and ground state.", "In a wide-gap oxide of Ti, V, Nb, Ta, Mo or W, the gap in r²SCAN is typically 0 to 15% below the measured edge of absorption, by our tests."], "values": {"r²SCAN_gap_without_the_coupling_eV": 3.62, "r²SCAN_gap_with_the_coupling_eV": 3.59, "valence_top_at": "near k = (0.5, 0.44, 0)", "conduction_bottom_at": "near k = (0.4, 0.36, 0.1)", "valence_spin_splitting_meV": 0, "valence_spin_splitting_coefficient_α_eV_Å": 0, "conduction_spin_splitting_meV": 0, "conduction_spin_splitting_coefficient_α_eV_Å": 0}, "structure": {"cell": {"a": 6.854, "b": 3.733, "c": 7.761, "beta": 106.29}, "sites": [["K", "2e", 0.084, 0.25, 0.242], ["Mo", "2e", 0.3993, 0.25, 0.8091], ["O", "2e", 0.2121, 0.25, 0.6103], ["O", "2e", 0.5843, 0.25, 0.1135], ["O", "2e", 0.6174, 0.25, 0.7421], ["F", "2e", 0.1685, 0.25, 0.9363]], "relaxed_in": "r²SCAN", "starting_structure": "a guess, made by putting other elements into another crystal's structure, and relaxing or resizing it with learned potentials"}, "ground_state": {"method": "r²SCAN", "program": "dft", "energy_above_hull_meV_per_atom": 6, "magnetic_order": "none"}, "notes_on_the_results": {"notes": ["Without the coupling, neither edge is a threefold level that lies clear of the other bands, so no split-off energy is given."]}, "run_times": {"this_property": ["r²SCAN+SOC single point with band energies (12 atoms, 50 k-points, with a search for the band edges over many further k-points): 12 s on 16 vCPUs (Intel Xeon)."]}}